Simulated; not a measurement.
{"formula": "C22H24CuN4O4", "space_group": "P-1", "property": "relaxed structure and formation energy", "method": {"name": "r²SCAN+rVV10", "program": "dft", "known_error": "On molecular and organic crystals with hydrogen in our tests, none with a Hubbard U, it put 14 formation energies 0.1 eV per atom below their measured enthalpies, and made volumes 5% too small, on average. Its competing phases and elements may have used one too. Put on one zero, their energies agreed within 0.13 meV per atom in nine of ten, but about one magnetic run in fifty ended in another state."}, "notes": ["The hull is built from a list of measured and predicted phases of these elements, in the same method. Most of those were relaxed by a learned potential and then loosely by DFT, which in a few left the potential's cell as it was.", "In our tests the cohesive energies of 22 transition metals missed by 0.4 eV per atom on average, and a compound carries its elements' errors in proportion.", "The formation energy leaves out zero-point energy, which matters with so much hydrogen, and in our tests those of compounds rich in N–H bonds lay 0.06 to 0.19 eV per atom below their measured enthalpies.", "An organic compound can lie far above the hull and still keep, since its bonds change only over high barriers.", "The groups are judged by their atoms' distances, and leave out bonds to metals.", "A label such as N1 counts that element's sites, in the structure's order.", "The formation energy is relative to N₂ molecules, H₂ molecules, fcc Cu, graphite and O₂ molecules.", "Our list of phases has no other structure of this formula, so none was compared.", "r²SCAN binds monovalent Cu in oxides too weakly against divalent Cu and the metal, by about 0.1 eV for each Cu atom in our test against measurement. So it makes Cu₂O unstable against CuO and Cu, though the real one is stable.", "Without a U, the gap in r²SCAN+rVV10 of a compound with moments on an open d shell can be several times too narrow.", "r²SCAN+rVV10 can choose the wrong magnetic order, or give one to a crystal that really has none."], "caution": "Some of these results are doubtful; see the notes after them.", "values": {"formation_energy_eV_per_atom": -0.219, "energy_above_hull_meV_per_atom": 148, "cohesive_energy_eV_per_atom": 4.95, "band_gap_eV": 1.86, "gap_is_direct": false, "least_direct_gap_eV": 2.37, "density_g_per_cm3": 1.57, "volume_Å3_per_atom": 9.05, "magnetic_order": "ferromagnetic", "kind_of_order_is_decided_in_this_method": false, "net_moment_μB_per_formula_unit": 1.0, "covalent_groups_of_non_metals_per_formula_unit": {"C7H6N2": 2, "C8H12O4": 1}, "dimensions_of_bonding": 1, "is_polar": false, "nearest_neighbours_Å": {"N–H": 1.03, "H–C": 1.08, "C–O": 1.25, "N–C": 1.32, "N–Cu": 1.95}, "neighbours": {"N1": "2 C at 1.32 and 1.38 Å (106° apart) and 1 Cu at 1.95 Å", "N2": "1 H at 1.03 Å and 2 C at 1.34 and 1.38 Å (C–N–C 107°)", "H1, H2, H3, H4, H5, H6, H7, H9, H10, H11 and H12": "1 C at 1.08 to 1.10 Å", "H8": "1 N at 1.03 Å, facing 1 O at 1.68 Å (N–H···O 173°)", "Cu": "2 N at 1.95 Å and 4 O (2 at 1.98 and 2 at 2.68 Å) [CuN₂O₂ square]", "C1": "2 O at 1.25 and 1.28 Å (123° apart) and 1 C at 1.52 Å", "C2, C3 and C10": "2 H at 1.09 to 1.10 Å (107 to 108° apart) and 2 C at 1.52 to 1.53 Å (C–C–C 112 to 113°)", "C4, C5, C7 and C9": "1 H at 1.08 Å and 2 C at 1.38 to 1.41 Å (C–C–C 116 to 122°)", "C6 and C11": "1 N at 1.38 Å and 2 C at 1.39 to 1.41 Å", "C8": "1 H at 1.08 Å and 2 N at 1.32 and 1.34 Å (N–C–N 112°)", "O1": "1 C at 1.28 Å and 1 Cu at 1.98 Å (C–O–Cu 107°)", "O2": "1 C at 1.25 Å and 1 Cu at 2.68 Å (C–O–Cu 75°)"}, "shortest_distances_of_other_pairs_Å": {"Cu–C": 2.65}, "lowest_mixture_of_other_formulas": [{"formula": "NH3·H2O", "space_group": "Pbca", "share_of_atoms": 0.509, "formation_energy_eV_per_atom": -0.675}, {"formula": "C", "share_of_atoms": 0.382}, {"formula": "CH4", "space_group": "I-43m", "share_of_atoms": 0.091, "formation_energy_eV_per_atom": -0.258, "structure_is_from": "the Materials Project"}, {"formula": "Cu", "share_of_atoms": 0.018}], "energy_above_that_mixture_meV_per_atom": 148}, "structure": {"cell": {"a": 7.261, "b": 8.252, "c": 8.762, "alpha": 81.04, "beta": 84.85, "gamma": 73.98}, "sites": [["N", "2i", 0.2646, 0.86, 0.992], ["N", "2i", 0.4297, 0.2354, 0.9509], ["H", "2i", 0.0639, 0.7452, 0.4919], ["H", "2i", 0.1125, 0.3568, 0.539], ["H", "2i", 0.1367, 0.7337, 0.7468], ["H", "2i", 0.1794, -0.0145, 0.4884], ["H", "2i", 0.1672, 0.4782, 0.1281], ["H", "2i", 0.2346, 0.1491, 0.3541], ["H", "2i", 0.2917, 0.5791, 0.3385], ["H", "2i", 0.3052, 0.2514, 0.8947], ["H", "2i", 0.3674, 0.5196, 0.6021], ["H", "2i", 0.3681, 0.9359, 0.1814], ["H", "2i", 0.4153, 0.0069, 0.6653], ["H", "2i", 0.4661, 0.1803, 0.5397], ["Cu", "1a", 0, 0, 0], ["C", "2i", 0.0555, 0.1803, 0.7299], ["C", "2i", 0.0752, 0.2355, 0.5573], ["C", "2i", 0.2263, 0.102, 0.4778], ["C", "2i", 0.287, 0.6897, 0.7718], ["C", "2i", 0.3164, 0.4289, 0.1568], ["C", "2i", 0.3575, 0.7493, 0.8888], ["C", "2i", 0.388, 0.4851, 0.2741], ["C", "2i", 0.3964, 0.8631, 0.0857], ["C", "2i", 0.4173, 0.5721, 0.6916], ["C", "2i", 0.4235, 0.062, 0.5432], ["C", "2i", 0.4478, 0.3112, 0.0759], ["O", "2i", 0.0007, 0.045, 0.7712], ["O", "2i", 0.0938, 0.2643, 0.8243]], "relaxed_in": "r²SCAN+rVV10", "before_relaxation": {"source": "a measured one from the Crystallography Open Database", "space_group": "P-1", "cell": {"a": 7.338, "b": 8.627, "c": 8.877, "alpha": 80.98, "beta": 84.62, "gamma": 72.65}, "sites": [["N", "2i", 0.2663, 0.8586, 0.9896], ["N", "2i", 0.4286, 0.2396, 0.9585], ["H", "2i", 0.051, 0.749, 0.477], ["H", "2i", 0.102, 0.338, 0.561], ["H", "2i", 0.163, 0.734, 0.756], ["H", "2i", 0.19, 0.002, 0.492], ["H", "2i", 0.201, 0.473, 0.134], ["H", "2i", 0.228, 0.148, 0.387], ["H", "2i", 0.319, 0.568, 0.329], ["H", "2i", 0.347, 0.25, 0.918], ["H", "2i", 0.382, 0.526, 0.62], ["H", "2i", 0.383, 0.921, 0.146], ["H", "2i", 0.424, 0.011, 0.648], ["H", "2i", 0.464, 0.157, 0.543], ["Cu", "1a", 0, 0, 0], ["C", "2i", 0.0588, 0.1737, 0.7379], ["C", "2i", 0.0776, 0.2312, 0.5687], ["C", "2i", 0.226, 0.1035, 0.485], ["C", "2i", 0.2857, 0.6932, 0.7745], ["C", "2i", 0.3209, 0.4312, 0.1598], ["C", "2i", 0.358, 0.7483, 0.8879], ["C", "2i", 0.3943, 0.483, 0.2712], ["C", "2i", 0.3999, 0.8592, 0.0784], ["C", "2i", 0.4135, 0.5764, 0.6954], ["C", "2i", 0.4258, 0.0603, 0.5447], ["C", "2i", 0.4494, 0.3135, 0.0786], ["O", "2i", 0.0006, 0.0479, 0.7752], ["O", "2i", 0.0994, 0.2471, 0.8336]]}}, "measured": ["Measured at an unlisted temperature: a = 7.338 Å, b = 8.627 Å, c = 8.877 Å, α = 80.98°, β = 84.62° and γ = 72.65° (Acta Crystallographica C, 1999; COD 2008790). The relaxed volume is 5.9% smaller. In the measured cell, the relaxed fractional coordinates put every atom but H within 0.16 Å of its measured place, and every H within 0.39 Å. A measured place of H is often rough, above all where it was found with X-rays, which hardly see H and put it too near the atom that it is bonded to."], "notes_on_the_results": {"notes": ["DFT reaches this structure both by itself and after a learned potential has taken the relaxation's first steps. No distortion of lower symmetry was looked for, except any that an order of spins or orbitals brings, so the crystal may be unstable against one.", "Its volume ends 6% smaller than in the measured structure from which it began. The calculation leaves out thermal and zero-point expansion.", "The strongest bonds, judged by their lengths, form chains, and the shortest contact between those is H–O at 1.68 Å. Between atoms other than H it is N–O at 2.70 Å.", "The magnetic order is undecided, since the lowest states are too close to rank with confidence. The spins lie 7.3 Å or more apart and hardly couple, so they would be paramagnetic at all but the lowest temperatures.", "The band gap runs from the top of the valence bands at the zone-boundary point k = (0.5, 0.5, 0) in the majority spin to the bottom of the conduction bands at Γ in the other. The least direct gap within one spin lies at the zone-boundary point k = (0, 0, 0.5). Here k is in the reciprocal axes of the conventional cell."]}, "run_times": {"relaxation_and_ground_state": ["The learned potential PET-MAD, first guess at the structure, which DFT may not use (55 atoms): 29 s on 4 vCPUs (Intel Xeon).", "r²SCAN+rVV10 single point, 16 runs: from 11 s (55 atoms, 24 k-points, light settings) to 24 s (110 atoms, 12 k-points, spin-polarised, light settings) on 16 vCPUs (AMD EPYC), summing to 4.4 min.", "r²SCAN+rVV10 relaxation, 6 runs (spin-polarised): from 20 s (55 atoms, 24 k-points, 2 steps) to 83 s (55 atoms, 3×3×3 k-mesh, 13 steps) on 16 vCPUs (AMD EPYC), summing to 5.0 min.", "r²SCAN+rVV10 single point with band energies, 2 runs (55 atoms, 96 k-points, spin-polarised): 57 s (bands at 36 k-points) and 1.7 min (bands at 107 k-points) on 16 vCPUs (AMD EPYC).", "Together these used 3.2 vCPU-hours."]}}